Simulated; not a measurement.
{"formula": "C6H12N2O2S", "space_group": "P-1", "property": "band gap under pressure", "method": {"name": "r²SCAN+rVV10, from cells of slightly less and more volume with the shape and atoms relaxed, at 0 K", "program": "dft", "known_error": "In our tests of r²SCAN on nine mostly stiff crystals without moments, the gap's dE/d ln V was on average 1.0 eV from the measured one and its dE/dP 7 meV per GPa, though a soft crystal's error per GPa can be many times that."}, "notes": ["Its molecules, chains or layers are only weakly bound to one another, so the modulus, and any slope per GPa, is rough.", "The remaining notes are on the crystal's structure and ground state.", "In a crystal of molecules, the gap in r²SCAN+rVV10 was typically 35 to 45% narrower than by G₀W₀ in our tests."], "caution": "Some of these results are doubtful; see the notes after them.", "values": {"gap_slope_with_pressure_meV_per_GPa": -68.9, "gap_slope_with_log_volume_eV": 0.95, "least_direct_gap_slope_with_log_volume_eV": 1.0, "hydrostatic_bulk_modulus_GPa": 13.8}, "structure": {"cell": {"a": 5.097, "b": 8.601, "c": 9.226, "alpha": 74.2, "beta": 88.4, "gamma": 78.38}, "sites": [["C", "2i", 0.1291, 0.2112, 0.2032], ["C", "2i", 0.1325, 0.2741, 0.4543], ["C", "2i", 0.2223, 0.1461, 0.3674], ["C", "2i", 0.2477, 0.0954, 0.1096], ["C", "2i", 0.2496, 0.2175, 0.6132], ["C", "2i", 0.2589, 0.4679, 0.2232], ["H", "2i", 0.1462, 0.0345, 0.4193], ["H", "2i", 0.1867, 0.9772, 0.1535], ["H", "2i", 0.1757, 0.1481, -0.0075], ["H", "2i", 0.223, 0.7177, 0.9042], ["H", "2i", 0.1871, 0.1036, 0.6737], ["H", "2i", 0.1779, 0.3106, 0.6729], ["H", "2i", 0.2283, 0.6815, 0.632], ["H", "2i", 0.2421, 0.5081, 0.4289], ["H", "2i", 0.2748, 0.396, 0.0335], ["H", "2i", 0.4411, 0.1144, 0.3718], ["H", "2i", 0.4661, 0.0745, 0.1136], ["H", "2i", 0.4674, 0.1977, 0.6121], ["O", "2i", 0.152, 0.6901, 0.5336], ["O", "2i", 0.1567, 0.7653, 0.7984], ["N", "2i", 0.2106, 0.3692, 0.1413], ["N", "2i", 0.2255, 0.4236, 0.3724], ["S", "2i", 0.3642, 0.6463, 0.1409]], "relaxed_in": "r²SCAN+rVV10", "starting_structure": "a measured one from the Crystallography Open Database"}, "ground_state": {"method": "r²SCAN+rVV10", "program": "dft", "energy_above_hull_meV_per_atom": 117, "band_gap_eV": 4.02, "magnetic_order": "none"}, "notes_on_the_results": {"notes": ["With 2% less and more volume (steps of 0.02 in ln V), and the shape and atoms relaxed, the pressure changes by +0.30 and −0.25 GPa, which is a bulk modulus of 13.8 GPa. Each 1% of volume changes a by 0.35%, b by 0.25% and c by 0.37%, and the angles too.", "The r²SCAN+rVV10 gap changes by −20 meV when squeezed and by +19 meV when stretched, so dE/d ln V is 0.95 eV and dE/dP is −68.9 meV per GPa.", "The least direct gap changes by −21 meV when squeezed and by +19 meV when stretched, so its dE/d ln V is 1.00 eV and its dE/dP is −72.6 meV per GPa.", "A slope of under 1 eV in the volume is within the method's error, so even its sign is unsure.", "The remaining notes are on the crystal's structure and ground state.", "Its volume ends 7% smaller than in the measured structure from which it began. The calculation leaves out thermal and zero-point expansion."]}, "run_times": {"this_property": ["r²SCAN+rVV10 relaxation in a fixed cell, 11 runs (46 atoms, 108 k-points): from 12 s (1 step) to 73 s (7 steps) on 16 vCPUs, summing to 7.0 min.", "r²SCAN+rVV10 single point with band energies, 3 runs (46 atoms, 30 k-points, bands at 67 k-points): 13 to 20 s each on 16 vCPUs (Intel Xeon), summing to 52 s.", "Together these used 2.1 vCPU-hours."]}}